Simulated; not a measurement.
{"formula": "UO3", "space_group": "Pm-3m", "property": "point defect", "of": {"defect": "interstitial Li"}, "method": {"name": "r²SCAN supercell at one k-point, searched from several starting structures in PBEsol, corrected for its size, and set against HSE06's band edges", "program": "VASP 6.6.1, with our DFT code for the band edges and the permittivity, and pydefect 0.10.1 for the correction"}, "notes": ["Charges from +1 to −1 were calculated, in a supercell of 48 atoms whose images lie 10.1 Å apart. There, at one mean-value k-point, away from Γ, VASP relaxed five defect structures with PBEsol, and then, with r²SCAN, the best at each charge that the defect held. A relaxation stops, often at its first step in the second functional, once it is predicted to gain under 4 meV more in the first or 8 meV in the second, and that gain is counted. One that runs out of steps may have up to 50 meV left. The size correction (after Kumagai and Oba) uses a static permittivity of 23.", "Only its likeliest places were calculated, so a lower one may have been missed. Only the nearest neighbours are listed, so longer bonds may be left out. HSE06 often makes so wide a gap too narrow, by a few tenths of an eV or, in the widest, by over 2 eV, so levels may lie further from one edge or both than is given, and one just inside the true gap may be missed. The edges' error also passes into the formation energies of charged states, and of those with a shallow or localised carrier.", "The remaining notes are on the crystal's structure and ground state.", "A real form can lie above another if it is made at high pressure or temperature. DFT can also misrank two forms, as r²SCAN puts rutile above anatase, and hcp Co above bcc.", "Where empty 5f levels set the gap, that in r²SCAN can be far narrower than a hybrid functional's, and we haven't tested it against measurement.", "With spin–orbit coupling a gap in r²SCAN is usually too narrow, so it needn't be nearer the real one than the gap without."], "caution": "Some of these results are doubtful; see the notes after them.", "values": {"host_band_gap_eV": 3.24, "stable_charges": [1, 0], "transition_levels": [{"charges": "+1/0", "above_valence_band_eV": 2.46, "below_conduction_band_eV": 0.79}], "formation_energy_with_fermi_level_at_valence_band_top_eV": {"+1": -1.95, "0": 0.51}, "formation_energy_with_fermi_level_in_mid_gap_eV": -0.33, "growth_for_these_energies": {"chemical_potentials_from_elements_at_0_K_eV": {"Li": -3.37}, "in_equilibrium_with": ["solid U₃O₈", "solid Li₂UO₄ from the Materials Project"]}, "unpaired_electrons": {"+1": 0, "0": 1}, "capture_of_a_carrier": {"charge_before": 0, "captures": "hole", "zero_phonon_line_eV": 2.45, "relaxation_energy_eV": 0.43, "mean_phonon_energy_meV": 96, "huang_rhys_factor": 4.5, "classical_barrier_to_nonradiative_capture_eV": 2.4, "emission_peak_if_radiative_eV": 2.03, "emission_width_at_300_K_eV": 0.49}}, "structure": {"cell": {"a": 4.14}, "sites": [["U", "1a", 0, 0, 0], ["O", "3d", 0.5, 0, 0]], "relaxed_in": "r²SCAN", "starting_structure": "a measured one from the Crystallography Open Database"}, "ground_state": {"method": "r²SCAN", "program": "our DFT code", "energy_above_hull_meV_per_atom": 19, "magnetic_order": "none"}, "notes_on_the_results": {"notes": ["The perfect crystal gains by a distortion that a defect or a carrier set off in another calculation, so it is probably unstable at 0 K, and these numbers are for the undistorted form.", "Aligned by the mean electrostatic potential, HSE06's valence-band top lies 0.70 eV below r²SCAN's, and its conduction-band bottom 0.68 eV above r²SCAN's, whose gap is 1.86 eV with the supercell's settings. These values leave out spin–orbit coupling, which narrows the ground state's gap by 0.84 eV. Unless it is said below, a deep level stays put while those edges move, so its depth changes by that edge's shift.", "At a charge of +1, it has 4 O at 1.96 Å. At a charge of 0, with one unpaired electron and 86% of the atoms' spin on two U, it has 4 O at 1.95 Å.", "By these energies the crystal can't form from O₂ at 1000 K and 1 bar (−1.10 eV for O), so the growth that needs the least of that gas is taken, whether or not it is the best. From its element at 0 K, whatever else that would form, it costs 3.37 eV less.", "At a charge of 0 the defect can capture a hole from the valence-band top, which frees 2.45 eV. The atoms then move, by 0.8 amu^½ Å in mass-weighted distance, and give 0.43 eV to phonons, so the emission peaks at 2.03 eV. Of that relaxation, 0.22 eV is the correction for the cell's size, mostly for the ions' polarisation beyond it. The motion and its forces are only those within the cell. By the forces that set off that motion, the phonons' mean energy is 96 meV, and so the Huang–Rhys factor is 4.5. That makes the band 0.48 eV wide at half its height in the cold, and 0.49 eV at 300 K. The two states' parabolas cross 2.4 eV up, which is the classical barrier to capture without light. Any error in HSE06's gap passes into these energies. Stiff modes rule the phonons' mean energy, so the Huang–Rhys factor is a lower bound. In our tests in GaN, this method's emission peaks were 0.15 to 0.9 eV too low.", "Much of the conduction-band bottom lies on U, whose 5f levels r²SCAN misplaces, so the defect's levels are less sure than usual.", "With the Fermi level less than 1.95 eV above the valence-band top its energy is below zero, so it would form until it had pushed the Fermi level back.", "The remaining notes are on the crystal's structure and ground state.", "The crystal lies 19 meV per atom above another structure of this formula, one from our own calculations in space group I4/mmm."], "on_the_method": {"known_error": "This sort of defect wasn't checked systematically, but donors' levels deeper than 0.1 eV were 0.4 eV from measured ones on average, and anion vacancies' 0.6 eV; formation energies were 0.5 eV off for Schottky and Frenkel pairs, nearly all in halides, and a like calculation of neutral oxygen vacancies was 0.8 eV off."}}, "run_times": {"this_property": ["Our DFT code, r²SCAN single point (4 atoms, 128 k-points): 2 s on 4 vCPUs (AMD EPYC).", "Our DFT code, HSE06 single point (4 atoms, 128 k-points): 5 s on 16 vCPUs (Intel Xeon).", "Our DFT code, r²SCAN single point with band energies (4 atoms, 256 k-points, bands at 4 k-points): 6 s on 4 vCPUs (Intel Xeon).", "Our DFT code, r²SCAN DFPT Γ-point phonons, permittivity and Born charges with their ground state (4 atoms, 256 k-points, 256-point k-mesh for the field's response in a reduced basis, 800-point k-mesh for the sum of the electric susceptibility): 91 s on 4 vCPUs (Intel Xeon).", "pydefect, finite-size charge corrections, 10 runs: 2 s each on 4 vCPUs, summing to 20 s.", "Its runs, timed or not, include those on the perfect crystal, and any on an element, but not those behind its hull of competing phases."]}}